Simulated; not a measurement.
{"formula": "YCu2", "space_group": "Imma", "property": "the elastic constants, and the bulk, shear and Young's moduli", "method": {"name": "small strains, starting from the crystal as relaxed in r²SCAN+D4", "program": "our DFT code", "run_in": "r²SCAN+D4", "as_run": ["Our DFT code strained the relaxed crystal, in r²SCAN+D4."], "in_general": "The cell is strained slightly along each independent direction, its atoms are relaxed, and the elastic constants are read from the stresses, in the ground state's own method and magnetic order. The moduli are Hill's means for a dense polycrystal at 0 K. They say how a perfect crystal gives at first, and nothing of when it yields or breaks. Our DFT code, VASP or ABINIT gives the forces and stresses, and our own scripts fit the constants to them. Outside our DFT code they also relax the atoms, and they correct VASP's stress for its cutoff."}, "notes": ["Our DFT code strained the relaxed crystal, in r²SCAN+D4."], "structure": {"cell": {"a": 4.252, "b": 6.81, "c": 7.224}, "sites": [["Y", "4e", 0, 0.25, 0.0441], ["Cu", "8h", 0, 0.0532, 0.665]], "relaxed_in": "r²SCAN+D4", "starting_structure": "a measured one from the Crystallography Open Database"}, "values": {"bulk_modulus_in_GPa": 91, "shear_modulus_in_GPa": 19, "Young's_modulus_in_GPa": 54}, "notes_on_the_results": {"notes": ["Elastic constants in GPa (atoms relaxed under strains of about 2%, x along a and y in the plane of a and b): C₁₁ = 140, C₁₂ = 67.3, C₁₃ = 98.1, C₂₂ = 114, C₂₃ = 61.9, C₃₃ = 126, C₄₄ = 12.6, C₅₅ = 27.8, C₆₆ = 12.6.", "A polycrystal, by Hill's mean: bulk modulus 90.8 GPa, shear modulus 19.2 GPa, Young's modulus 53.8 GPa, Poisson's ratio 0.40.", "A scan of these strained cells with the program dftd4 found no sharp step in D4."]}, "run_times": {"this_calculation": ["Our DFT code, r²SCAN+D4 relaxation in a fixed cell for the elastic constants, 7 runs (6 atoms, 16×16×16 k-mesh): from 55 s (3 steps) to 3.7 min (6 steps) on 16 vCPUs (AMD EPYC), summing to 17 min.", "dftd4, D4 dispersion coefficients under strain (6 atoms): 1 s on 4 vCPUs (Intel Xeon).", "Together these used 4.4 vCPU-hours."]}}